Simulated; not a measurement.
{"formula": "Sc4V2O9", "space_group": "P-3c1", "property": "lattice thermal conductivity", "of": {"temperature_K": 600}, "method": {"name": "the phonons' Boltzmann equation with three-phonon, four-phonon and isotope scattering but none by spins, and wave-like tunnelling between branches, on forces from r²SCAN+U", "program": "The DFT code, phono3py 4.13 and FourPhonon 1.3, with our own scripts for the force constants", "known_error": "Our test against measurement left out runs that failed such a check."}, "notes": ["The crystal is taken as perfectly ordered, and any mixing of its elements on one kind of site, as in a solid solution, would usually lower the conductivity, and greatly if their masses differ widely.", "An element's sites are numbered in the order in which the structure lists them.", "Wavevectors q are in the reciprocal axes of the conventional cell.", "The remaining notes are on the crystal's structure and ground state.", "In our tests on oxides, the gap in r²SCAN with a U missed measured ones by 0.5 eV on average, and was about as often too wide as too narrow.", "r²SCAN+U can choose the wrong magnetic order, or give one to a crystal that really has none."], "caution": "Some of these results are doubtful; see the notes after them.", "values": {"conductivity_W_per_m_K": null}, "structure": {"cell": {"a": 5.242, "c": 14.108}, "sites": [["Sc", "4d", "1/3", "2/3", 0.0251], ["Sc", "4d", "1/3", "2/3", 0.3132], ["V", "4c", 0, 0, 0.1484], ["O", "6f", 0.2909, 0, 0.25], ["O", "12g", 0.0343, 0.3567, 0.9158]], "relaxed_in": "r²SCAN+U (U = 1 eV on V)", "starting_structure": "a calculated one from the Alexandria database"}, "ground_state": {"method": "r²SCAN+U", "program": "dft", "energy_above_hull_meV_per_atom": 48, "magnetic_order": "antiferromagnetic"}, "notes_on_the_results": {"notes": ["The conductivity isn't settled, since the fitted force constants miss the cubic forces by 31.1%, where the limit is 25%. That is a failure of the fit, which in a magnet or a metal can come of the electrons changing their state as the atoms move.", "The solution itself came to 2.76 W/(m K), as a mean over directions. That and the figures below may be far off, and count as no values. The force constants were fitted to the forces in 24 randomly displaced supercells, with Born charges found by perturbation theory with PBEsol+U, on the crystal as relaxed in that, with a U of 2.4 eV on V.", "By direction, the solution came to 2.78 W/(m K) in the plane of a and b, and 2.73 along c.", "The forces are those of the antiferromagnetic state that was calculated, at 0 K. Its spins or orbitals then have less symmetry than the crystal, so the fit averages the force constants over their domains, and misses the harmonic forces by 2.2%. Heat that the spins carry is left out, and so is their scattering of phonons. That scattering would lower the lattice's part, above all where the spins are disordered. In our test at 300 K, MnF₂, MnO and MnTe, and NiO and Fe₂O₃ with a U, came out at 0.7 to 1.4 times their measured conductivities, but Cr₂O₃ at 3.4 times.", "The heat capacity is 3.45 MJ/(m³ K). In displacements as large as classical thermal motion's, the cubic forces are 22% of the harmonic ones. The strongest bonds set that figure, which says little of a loosely held atom. Over all the modes, most of which carry little heat, the phonons' widths are on average 7.4% of their frequencies. Four-phonon collisions make 7% of the scattering of those that carry the heat.", "Half of the heat is carried by phonons below 95 cm⁻¹, and nine tenths below 272, in a spectrum that reaches 690. Half is carried by free paths of over 5.3 nm, in modes that hold 0.79% of the heat capacity. Half is carried by phonons that are faster than 4.0 km/s, and half by those that live longer than 1.2 ps. These medians follow whichever modes still carry the heat, so more scattering can raise them.", "By frequency, in steps of 50 cm⁻¹ from zero, the shares of the heat are 8, 44, 21, 10, 6, 3, 2 and 1%, with 4% above 400. By branch, counted from the lowest at each wavevector, the first 6 carry 12, 24, 20, 7, 6 and 3%, and the other 84 together 28%.", "These are the 8 modes with the largest shares of the heat on this mesh of 147 wavevectors, each with its number of equivalent wavevectors, its frequency, speed and lifetime, and their joint share: branch 3 at q = (0, 0, 1/3), ×2, 64 cm⁻¹, 7.8 km/s, 8.1 ps, 9.2%; branch 2 at q = (0, 1/7, 1/3), ×6, 59 cm⁻¹, 4.3 km/s, 8.1 ps, 8.3%; branch 3 at q = (1/7, 0, 0), ×6, 90 cm⁻¹, 8.1 km/s, 1.4 ps, 6.2%; branch 2 at q = (1/7, 0, 0), ×6, 44 cm⁻¹, 4.3 km/s, 3.4 ps, 4.2%; branch 1 at q = (0, 1/7, 1/3), ×6, 58 cm⁻¹, 4.3 km/s, 3.1 ps, 3.2%; branch 5 at q = (1/7, 0, 1/3), ×6, 108 cm⁻¹, 7.7 km/s, 0.92 ps, 3.0%; branch 2 at q = (1/7, 0, 1/3), ×6, 55 cm⁻¹, 4.3 km/s, 2.4 ps, 2.5%; branch 4 at q = (1/7, 1/7, 1/3), ×12, 103 cm⁻¹, 3.8 km/s, 2.0 ps, 2.2%. The modes nearest Γ also stand for the longer waves that the mesh misses, so their shares, and those of the lowest frequencies, depend on the mesh.", "It would be 4% higher without four-phonon scattering, the same with one isotope of each element, and the same by relaxation times, which treat every collision as resisting the flow. Tunnelling between modes gives 47% of it, or 1.3 W/(m K), which is left out of the shares of the heat above. Our own correction for the longest sound waves, which phono3py's mesh samples poorly, gives 9% of the conductivity. In grains of 100 nm, whose walls scatter every phonon, it is 2.59 W/(m K), or 94% as much. That includes 1.3 W/(m K) of tunnelling, which was calculated again with the walls' scattering added to the modes' widths. Of the heat in those grains, tunnelling aside, half is carried below 103 cm⁻¹ and nine tenths below 291, and the lowest three branches carry 51%. With tunnelling, the conductivity within such a grain is 2.66 W/(m K) along a, 2.66 along b and 2.43 along c. Tunnelling isn't calculated again for the mean values without four-phonon scattering and with one isotope of each element, but is held at 1.3 W/(m K).", "By the fitted force constants, the lowest optical mode at Γ is 94 cm⁻¹, moving the atoms mostly perpendicular to c, with 41% of its kinetic energy on Sc (40% on Sc2), 32% on V and 26% on O (21% on O1); and the lowest mode of the waves that double the cell, at A, is 49 cm⁻¹, moving the atoms mostly perpendicular to c, with 42% of its kinetic energy on Sc (21% on Sc2 and 21% on Sc1), 33% on O (22% on O2 and 11% on O1) and 25% on V. A mode can be low because its atoms are heavy, so these shares needn't show which atom is held most loosely.", "At 600 K its phonons are strongly damped. Heat then also shifts their frequencies, which is left out, and can change the value by a third or more.", "A separate calculation of its harmonic spectrum, by frozen waves, found no imaginary mode at its own wavevectors."]}, "run_times": {"this_property": ["Drawing of randomly displaced supercells: 6 s on 4 vCPUs (AMD EPYC).", "r²SCAN+U single point, 13 runs (spin-polarised): from 8 s (240 atoms, 2 k-points) to 38 s (300 atoms, 2×2×2 k-mesh) on one H100 GPU, summing to 4.3 min.", "r²SCAN+U single point (300 atoms, 2×2×2 k-mesh, spin-polarised): 46 min on 32 vCPUs (AMD EPYC).", "r²SCAN+U single point, 14 runs (spin-polarised): from 5.9 min (240 atoms, 2 k-points) to 41 min (300 atoms, 2 k-points) on 16 vCPUs, summing to 4.1 h.", "PBEsol+U single point, 2 runs (60 atoms, 16 k-points, spin-polarised): 36 to 42 s each on 4 vCPUs.", "PBEsol+U single point (60 atoms, 60 k-points, spin-polarised): 47 s on 16 vCPUs (AMD EPYC).", "PBEsol+U search for the lowest filling of the orbitals (60 atoms, 6 k-points, spin-polarised, light settings): 2.4 min on 16 vCPUs (AMD EPYC).", "PBEsol+U relaxation (60 atoms, 16 k-points, spin-polarised, 14 steps): 8.7 min on 4 vCPUs (Intel Xeon Platinum 8488C).", "PBEsol+U single point with band energies (60 atoms, 60 k-points, bands at 57 k-points, spin-polarised): 1.7 min on 16 vCPUs (AMD EPYC).", "PBEsol+U single point with band energies, 2 runs (60 atoms, 60 k-points, spin-polarised): 2.0 min (bands at 8 k-points) and 2.4 min (bands at 24 k-points) on 4 vCPUs (Intel Xeon 6975P-C).", "PBEsol+U DFPT permittivity and Born charges with their ground state (60 atoms, 24 k-points, 64-point k-mesh for the field's response in a reduced basis, spin-polarised): 15 min on one H100 GPU.", "phono3py and FourPhonon, phonon Boltzmann transport with three-phonon scattering and randomly sampled four-phonon processes, after a fit of force constants to given forces (30 atoms, 147 three-phonon q-points): 4.8 min on 16 vCPUs (AMD EPYC).", "Together these used 94 vCPU-hours and 19 min of an H100."]}}